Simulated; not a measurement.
{"formula": "Sb2O5", "space_group": "C2/c", "property": "refractive index and optical absorption", "method": {"name": "r²SCAN by independent particles, moved to HSE06's gap, without excitons, local fields, phonons or spin–orbit coupling", "program": "dft", "known_error": "In our tests on 54 crystals with direct gaps over 1.2 eV, it missed the refractive index measured below the gap by 3% on average, while Abbe numbers were about a quarter too high, and absorption near the edge was often only half the measured."}, "notes": ["If p, d or f levels of Sb form a band edge, spin–orbit coupling mixes them, which can brighten a weak or forbidden transition, though not one that parity forbids, and can shrink the spread between polarisations.", "The onsets share the error of HSE06's gap. In our tests on 31 oxides and halides of Zn, Cd, Ga, In, Ge, Sn or Sb, HSE06's gap was nearly always narrower than the measured one, by 0.55 eV on average.", "The remaining notes are on the crystal's structure and ground state.", "The gap in r²SCAN is typically 20 to 30% too narrow, by our tests."], "values": {"refractive_index_at_long_wavelengths": 2.05, "electronic_permittivity": 4.19, "refractive_index_at_589_nm": 2.14, "refractive_index_at_589_nm_by_polarisation": {"at 23° from a": 2.1, "along b": 2.13, "at 37° from c": 2.18}, "birefringence_at_long_wavelengths": 0.071, "birefringence_at_589_nm": 0.076, "abbe_number": null, "onset_of_direct_absorption_at_1_per_μm_eV": 2.55, "onset_above_band_gap_eV": 0.22, "onset_of_direct_absorption_at_10_per_μm_eV": 4.07, "direct_absorption_at_589_nm_per_μm": 0, "efficiency_of_an_ideal_solar_cell_0.5_μm_thick_by_direct_absorption_percent": 11.0}, "measured": ["Measured: refractive index 2 (at 589 nm)."], "structure": {"cell": {"a": 12.697, "b": 4.807, "c": 5.447, "beta": 103.74}, "sites": [["Sb", "8f", 0.1381, 0.241, 0.2805], ["O", "4e", 0, 0.4191, 0.25], ["O", "8f", 0.1029, 0.0848, 0.951], ["O", "8f", 0.2026, 0.4209, 0.6234]], "relaxed_in": "r²SCAN", "starting_structure": "a measured one from the Crystallography Open Database"}, "ground_state": {"method": "r²SCAN", "program": "dft", "energy_above_hull_meV_per_atom": 0, "magnetic_order": "none"}, "notes_on_the_results": {"notes": ["Every transition is moved up by 0.96 eV, which makes the least direct gap 2.36 eV, as in HSE06. The band gap in HSE06 is 2.33 eV, and without phonons nothing is absorbed between the two.", "The transition across r²SCAN's least direct gap, at Γ, is forbidden or nearly so: its Kane energy 2|p|²/m is under 0.01 eV. The first transition at that point whose mean Kane energy is 1 eV or more lies 0.18 eV higher.", "Some polarisation reaches 1 per μm at 2.48 eV, and at 2.66 eV all of them do, a spread of 0.18 eV.", "Up to 9 eV, the mean ε₂, smoothed, has a peak of 2.6 at 7.2 eV.", "The mean index rises by 0.1403 from 656 to 486 nm, for an Abbe number of 8.1, which doesn't count, since the crystal absorbs at or near those wavelengths.", "Sunlight (AM1.5G) offers 8.5 mA/cm² above the band gap of 2.33 eV, of which a film 500 nm thick on a mirror, with no reflection at its front, absorbs 5.9. With only the radiative loss of a perfect absorber with that gap, a film's efficiency would be 11.0%."]}, "run_times": {"this_property": ["HSE06 single point with band energies (14 atoms, 100 k-points, bands at 3 k-points): 77 s on 16 vCPUs (AMD EPYC).", "r²SCAN single point with independent-particle optics, 2 runs (14 atoms, 100 k-points): 9 s (1 k-point for the optics, 18 empty bands) and 9.0 min (38 empty bands) on 4 vCPUs (AMD EPYC).", "Together these used 57 vCPU-minutes."]}}